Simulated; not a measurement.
{"formula": "KAg3Se2", "space_group": "C2/m", "property": "spin–orbit splittings at the band edges", "method": {"name": "r²SCAN with spin–orbit coupling", "program": "dft", "known_error": "In our tests on 11 semiconductors with no atom heavier than tellurium, r²SCAN's split-off energies were typically 5% under the measured ones (in Carrier and Wei, arXiv:cond-mat/0403409), while its gaps are usually too narrow, and its spin splittings have had only one test against measurement (Sakano et al., arXiv:1205.3005)."}, "notes": ["The bands, and so the gap, were made self-consistent with spin–orbit coupling, with no atom moved.", "The crystal has an inversion, which with time reversal keeps every level twofold, so no band's spins are split.", "Coordinates of k are in the reciprocal axes of the conventional cell.", "The remaining notes are on the crystal's structure and ground state.", "r²SCAN puts Cu's and Ag's filled d levels too high, so such a compound's gap is typically 0.6 to 1.1 eV too narrow, and can close."], "caution": "The crystal's structure or ground state is in some doubt; see the notes after the results.", "structure": {"cell": {"a": 16.548, "b": 4.363, "c": 8.874, "beta": 115.11}, "sites": [["K", "4i", 0.1347, 0, 0.0493], ["Ag", "4i", 0.0574, 0, 0.4048], ["Ag", "4i", 0.3123, 0, 0.563], ["Ag", "4i", 0.4074, 0, 0.3539], ["Se", "4i", 0.2037, 0, 0.7089], ["Se", "4i", 0.4843, 0, 0.79]], "relaxed_in": "r²SCAN", "starting_structure": "a measured one from the Crystallography Open Database"}, "values": {"r²SCAN_gap_without_the_coupling_eV": 0.31, "r²SCAN_gap_with_the_coupling_eV": 0.3, "valence_top_at": "near k = (0.5, 0, −0.33)", "conduction_bottom_at": "Γ", "valence_spin_splitting_meV": 0, "valence_spin_splitting_coefficient_α_eV_Å": 0, "conduction_spin_splitting_meV": 0, "conduction_spin_splitting_coefficient_α_eV_Å": 0}, "measured": ["Measured: band gap 1.0 eV (powder, UV-vis spectroscopy).", "Measured: optical gap 1.0 eV (roughly, an indirect gap, at an unstated temperature, by UV–vis spectroscopy)."], "ground_state": {"method": "r²SCAN", "program": "dft", "energy_above_hull_meV_per_atom": 0, "magnetic_order": "none"}, "notes_on_the_results": {"notes": ["Without the coupling, neither edge is a threefold level that lies clear of the other bands, so no split-off energy is given.", "The remaining notes are on the crystal's structure and ground state.", "Learned potentials relaxed some other structures of this formula and put them higher, and DFT didn't calculate them, so one may still be lower."]}, "run_times": {"this_property": ["r²SCAN+SOC single point with band energies (12 atoms, 60 k-points, with a search for the band edges over many further k-points): 19 s on 16 vCPUs (AMD EPYC)."]}}